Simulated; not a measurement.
{"formula": "LaB2O4F", "space_group": "Pbca", "property": "infrared spectrum", "method": {"name": "r²SCAN, from the harmonic vibrations at Γ and the Born charges", "program": "dft", "known_error": "In our tests of r²SCAN on 200 measured infrared and Raman lines of 41 crystals, half of the frequencies were within 1.6% and nine in ten within 7%, soft ones worst, but no intensity was compared with a measurement."}, "notes": ["By symmetry, the optical modes are 24Ag + 24B1g + 24B2g + 24B3g, seen in Raman spectra alone; 23B1u + 23B2u + 23B3u, seen in infrared spectra alone; and 24Au, seen in neither.", "Only a few kinds of bond are examined in naming a mode's motion, so it may also stretch others.", "The lines are at their harmonic, transverse frequencies. Stability away from Γ wasn't calculated. Intensities are areas, averaged over directions and for a mole of the formula as it's written. A relative one has the largest as 100, and is null where symmetry forbids the line. Brackets give the direction of the field that is absorbed. Only the main shares of the kinetic energy are given.", "The remaining notes are on the crystal's structure and ground state.", "The gap in r²SCAN is typically 20 to 30% too narrow, by our tests."], "structure": {"cell": {"a": 7.324, "b": 8.245, "c": 12.676}, "sites": [["La", "8c", 0.2479, 0.1134, 0.0234], ["B", "8c", 0.1543, 0.66, 0.3274], ["B", "8c", 0.2392, 0.5899, 0.7286], ["O", "8c", 0.0732, 0.6032, 0.4139], ["O", "8c", 0.1907, 0.6729, 0.8202], ["O", "8c", 0.2063, 0.5702, 0.2407], ["O", "8c", 0.2281, 0.6435, 0.6305], ["F", "8c", 0.0689, 0.1342, 0.4505]], "relaxed_in": "r²SCAN", "starting_structure": "a calculated one from the Materials Project"}, "values": {"infrared_active_lines": 69, "strongest_line_cm-1": 1414, "its_intensity_km_per_mol": 2271, "total_intensity_km_per_mol": 7065, "highest_polar_longitudinal_frequency_cm-1": 1582, "lines": [{"frequency_cm-1": 35, "symmetry": "Au", "relative_intensity": null, "raman_active": false, "kinetic_energy": "La 69%, O 20%"}, {"frequency_cm-1": 64, "symmetry": "Ag", "relative_intensity": null, "raman_active": true, "kinetic_energy": "La 70%, O 20%"}, {"frequency_cm-1": 74, "symmetry": "Au", "relative_intensity": null, "raman_active": false, "kinetic_energy": "O 61%, B 15%"}, {"frequency_cm-1": 74, "symmetry": "B3g", "relative_intensity": null, "raman_active": true, "kinetic_energy": "La 75%, O 19%"}, {"frequency_cm-1": 75, "symmetry": "B1u (∥ c)", "relative_intensity": 0, "raman_active": false, "kinetic_energy": "O 52%, La 30%"}, {"frequency_cm-1": 82, "symmetry": "B2u (∥ b)", "relative_intensity": 0, "raman_active": false, "kinetic_energy": "La 56%, O 21%, F 19%"}, {"frequency_cm-1": 83, "symmetry": "Ag", "relative_intensity": null, "raman_active": true, "kinetic_energy": "La 72%, O 21%"}, {"frequency_cm-1": 83, "symmetry": "B1u (∥ c)", "relative_intensity": 0, "raman_active": false, "kinetic_energy": "La 70%, O 23%"}, {"frequency_cm-1": 90, "symmetry": "B2g", "relative_intensity": null, "raman_active": true, "kinetic_energy": "O 68%"}, {"frequency_cm-1": 91, "symmetry": "B1g", "relative_intensity": null, "raman_active": true, "kinetic_energy": "O 58%, B 21%, La 15%"}, {"frequency_cm-1": 91, "symmetry": "B3g", "relative_intensity": null, "raman_active": true, "kinetic_energy": "O 76%, B 17%"}, {"frequency_cm-1": 92, "symmetry": "B3u (∥ a)", "relative_intensity": 0, "raman_active": false, "kinetic_energy": "La 54%, O 40%"}, {"frequency_cm-1": 92, "symmetry": "Ag", "relative_intensity": null, "raman_active": true, "kinetic_energy": "O 53%, La 27%"}, {"frequency_cm-1": 102, "symmetry": "B2u (∥ b)", "relative_intensity": 0, "raman_active": false, "kinetic_energy": "O 48%, La 34%"}, {"frequency_cm-1": 103, "symmetry": "B1g", "relative_intensity": null, "raman_active": true, "kinetic_energy": "La 66%, O 25%"}, {"frequency_cm-1": 104, "symmetry": "B1u (∥ c)", "relative_intensity": 0, "raman_active": false, "kinetic_energy": "La 68%, O 20%"}, {"frequency_cm-1": 105, "symmetry": "Au", "relative_intensity": null, "raman_active": false, "kinetic_energy": "La 67%, O 18%"}, {"frequency_cm-1": 108, "symmetry": "B3g", "relative_intensity": null, "raman_active": true, "kinetic_energy": "La 46%, F 26%, O 25%"}, {"frequency_cm-1": 110, "symmetry": "B2g", "relative_intensity": null, "raman_active": true, "kinetic_energy": "La 62%, O 27%"}, {"frequency_cm-1": 112, "symmetry": "B3u (∥ a)", "relative_intensity": 2, "raman_active": false, "kinetic_energy": "O 50%, F 24%, La 18%"}, {"frequency_cm-1": 113, "symmetry": "B1g", "relative_intensity": null, "raman_active": true, "kinetic_energy": "O 51%, La 39%"}, {"frequency_cm-1": 117, "symmetry": "Au", "relative_intensity": null, "raman_active": false, "kinetic_energy": "O 64%, La 22%"}, {"frequency_cm-1": 118, "symmetry": "B2g", "relative_intensity": null, "raman_active": true, "kinetic_energy": "La 43%, O 43%"}, {"frequency_cm-1": 127, "symmetry": "B3u (∥ a)", "relative_intensity": 0, "raman_active": false, "kinetic_energy": "O 39%, La 29%, F 27%"}, {"frequency_cm-1": 128, "symmetry": "Ag", "relative_intensity": null, "raman_active": true, "kinetic_energy": "La 49%, O 36%"}, {"frequency_cm-1": 135, "symmetry": "B3u (∥ a)", "relative_intensity": 0, "raman_active": false, "kinetic_energy": "La 45%, F 34%, O 19%"}, {"frequency_cm-1": 136, "symmetry": "B1u (∥ c)", "relative_intensity": 0, "raman_active": false, "kinetic_energy": "O 60%, F 21%"}, {"frequency_cm-1": 137, "symmetry": "B3g", "relative_intensity": null, "raman_active": true, "kinetic_energy": "O 54%, La 34%"}, {"frequency_cm-1": 138, "symmetry": "B3g", "relative_intensity": null, "raman_active": true, "kinetic_energy": "La 88%"}, {"frequency_cm-1": 139, "symmetry": "Au", "relative_intensity": null, "raman_active": false, "kinetic_energy": "F 48%, O 27%, La 23%"}, {"frequency_cm-1": 141, "symmetry": "B2u (∥ b)", "relative_intensity": 10, "raman_active": false, "kinetic_energy": "La 39%, F 29%, O 25%"}, {"frequency_cm-1": 144, "symmetry": "Ag", "relative_intensity": null, "raman_active": true, "kinetic_energy": "O 70%, F 21%"}, {"frequency_cm-1": 144, "symmetry": "B2u (∥ b)", "relative_intensity": 0, "raman_active": false, "kinetic_energy": "O 52%, F 23%, La 21%"}, {"frequency_cm-1": 147, "symmetry": "B2g", "relative_intensity": null, "raman_active": true, "kinetic_energy": "La 73%, O 19%"}, {"frequency_cm-1": 149, "symmetry": "B1u (∥ c)", "relative_intensity": 0, "raman_active": false, "kinetic_energy": "O 56%, F 28%"}, {"frequency_cm-1": 150, "symmetry": "Au", "relative_intensity": null, "raman_active": false, "kinetic_energy": "La 59%, O 32%"}, {"frequency_cm-1": 155, "symmetry": "Ag", "relative_intensity": null, "raman_active": true, "kinetic_energy": "O 59%, La 19%, B 16%"}, {"frequency_cm-1": 157, "symmetry": "B3u (∥ a)", "relative_intensity": 0, "raman_active": false, "kinetic_energy": "O 66%, F 22%"}, {"frequency_cm-1": 159, "symmetry": "B1g", "relative_intensity": null, "raman_active": true, "kinetic_energy": "O 68%, La 23%"}, {"frequency_cm-1": 161, "symmetry": "B1g", "relative_intensity": null, "raman_active": true, "kinetic_energy": "La 65%, O 18%, F 16%"}, {"frequency_cm-1": 162, "symmetry": "B2g", "relative_intensity": null, "raman_active": true, "kinetic_energy": "O 83%"}, {"frequency_cm-1": 163, "symmetry": "B2u (∥ b)", "relative_intensity": 2, "raman_active": false, "kinetic_energy": "O 64%, La 24%"}, {"frequency_cm-1": 166, "symmetry": "B3u (∥ a)", "relative_intensity": 0, "raman_active": false, "kinetic_energy": "La 66%, O 23%"}, {"frequency_cm-1": 167, "symmetry": "B3g", "relative_intensity": null, "raman_active": true, "kinetic_energy": "O 63%, F 16%"}, {"frequency_cm-1": 169, "symmetry": "B1u (∥ c)", "relative_intensity": 0, "raman_active": false, "kinetic_energy": "O 68%, F 25%"}, {"frequency_cm-1": 171, "symmetry": "B2u (∥ b)", "relative_intensity": 0, "raman_active": false, "kinetic_energy": "O 49%, F 25%, La 19%"}, {"frequency_cm-1": 173, "symmetry": "B1g", "relative_intensity": null, "raman_active": true, "kinetic_energy": "O 60%, La 34%"}, {"frequency_cm-1": 177, "symmetry": "B3g", "relative_intensity": null, "raman_active": true, "kinetic_energy": "O 52%, La 24%"}, {"frequency_cm-1": 183, "symmetry": "Au", "relative_intensity": null, "raman_active": false, "kinetic_energy": "O 63%, F 26%"}, {"frequency_cm-1": 185, "symmetry": "Ag", "relative_intensity": null, "raman_active": true, "kinetic_energy": "F 59%, O 33%"}, {"frequency_cm-1": 188, "symmetry": "B2u (∥ b)", "relative_intensity": 0, "raman_active": false, "kinetic_energy": "O 68%, B 19%"}, {"frequency_cm-1": 190, "symmetry": "Ag", "relative_intensity": null, "raman_active": true, "kinetic_energy": "O 54%, La 26%"}, {"frequency_cm-1": 191, "symmetry": "B1u (∥ c)", "relative_intensity": 0, "raman_active": false, "kinetic_energy": "O 52%, F 27%, B 17%"}, {"frequency_cm-1": 192, "symmetry": "B2g", "relative_intensity": null, "raman_active": true, "kinetic_energy": "F 66%, La 28%"}, {"frequency_cm-1": 196, "symmetry": "Ag", "relative_intensity": null, "raman_active": true, "kinetic_energy": "O 50%, La 23%, F 20%"}, {"frequency_cm-1": 198, "symmetry": "B3g", "relative_intensity": null, "raman_active": true, "kinetic_energy": "O 45%, F 35%"}, {"frequency_cm-1": 200, "symmetry": "B1g", "relative_intensity": null, "raman_active": true, "kinetic_energy": "F 67%, O 17%"}, {"frequency_cm-1": 201, "symmetry": "B2g", "relative_intensity": null, "raman_active": true, "kinetic_energy": "La 48%, O 41%"}, {"frequency_cm-1": 209, "symmetry": "Au", "relative_intensity": null, "raman_active": false, "kinetic_energy": "F 69%, O 21%"}, {"frequency_cm-1": 209, "symmetry": "B2u (∥ b)", "relative_intensity": 0, "raman_active": false, "kinetic_energy": "O 56%, F 28%"}, {"frequency_cm-1": 213, "symmetry": "B1u (∥ c)", "relative_intensity": 13, "raman_active": false, "kinetic_energy": "F 49%, La 32%, O 17%"}, {"frequency_cm-1": 219, "symmetry": "B2g", "relative_intensity": null, "raman_active": true, "kinetic_energy": "O 63%, F 18%"}, {"frequency_cm-1": 222, "symmetry": "B3u (∥ a)", "relative_intensity": 2, "raman_active": false, "kinetic_energy": "O 56%, F 29%"}, {"frequency_cm-1": 227, "symmetry": "B3g", "relative_intensity": null, "raman_active": true, "kinetic_energy": "O 59%, F 26%"}, {"frequency_cm-1": 229, "symmetry": "Au", "relative_intensity": null, "raman_active": false, "kinetic_energy": "O 63%, La 15%"}, {"frequency_cm-1": 229, "symmetry": "B1g", "relative_intensity": null, "raman_active": true, "kinetic_energy": "O 51%, La 27%, F 18%"}, {"frequency_cm-1": 234, "symmetry": "B3u (∥ a)", "relative_intensity": 4, "raman_active": false, "kinetic_energy": "O 58%, F 30%"}, {"frequency_cm-1": 238, "symmetry": "B1u (∥ c)", "relative_intensity": 2, "raman_active": false, "kinetic_energy": "O 51%, F 31%"}, {"frequency_cm-1": 242, "symmetry": "B2g", "relative_intensity": null, "raman_active": true, "kinetic_energy": "F 63%, O 30%"}, {"frequency_cm-1": 247, "symmetry": "Ag", "relative_intensity": null, "raman_active": true, "kinetic_energy": "O 53%, F 38%"}, {"frequency_cm-1": 249, "symmetry": "B1g", "relative_intensity": null, "raman_active": true, "kinetic_energy": "F 54%, O 38%"}, {"frequency_cm-1": 254, "symmetry": "B3g", "relative_intensity": null, "raman_active": true, "kinetic_energy": "F 47%, O 46%"}, {"frequency_cm-1": 255, "symmetry": "B1u (∥ c)", "relative_intensity": 0, "raman_active": false, "kinetic_energy": "O 52%, F 31%"}, {"frequency_cm-1": 257, "symmetry": "B3u (∥ a)", "relative_intensity": 0, "raman_active": false, "kinetic_energy": "O 64%, F 23%"}, {"frequency_cm-1": 260, "symmetry": "B2u (∥ b)", "relative_intensity": 0, "raman_active": false, "kinetic_energy": "F 45%, O 42%"}, {"frequency_cm-1": 260, "symmetry": "B3g", "relative_intensity": null, "raman_active": true, "kinetic_energy": "O 46%, F 42%"}, {"frequency_cm-1": 262, "symmetry": "B2g", "relative_intensity": null, "raman_active": true, "kinetic_energy": "O 77%"}, {"frequency_cm-1": 265, "symmetry": "Au", "relative_intensity": null, "raman_active": false, "kinetic_energy": "O 60%, F 33%"}, {"frequency_cm-1": 270, "symmetry": "B1g", "relative_intensity": null, "raman_active": true, "kinetic_energy": "F 47%, O 45%"}, {"frequency_cm-1": 271, "symmetry": "Ag", "relative_intensity": null, "raman_active": true, "kinetic_energy": "F 62%, O 36%"}, {"frequency_cm-1": 273, "symmetry": "B2u (∥ b)", "relative_intensity": 0, "raman_active": false, "kinetic_energy": "F 42%, O 31%, La 26%"}, {"frequency_cm-1": 274, "symmetry": "B3u (∥ a)", "relative_intensity": 9, "raman_active": false, "kinetic_energy": "F 46%, O 42%"}, {"frequency_cm-1": 285, "symmetry": "B1g", "relative_intensity": null, "raman_active": true, "kinetic_energy": "O 71%"}, {"frequency_cm-1": 287, "symmetry": "Au", "relative_intensity": null, "raman_active": false, "kinetic_energy": "O 68%"}, {"frequency_cm-1": 290, "symmetry": "B2g", "relative_intensity": null, "raman_active": true, "kinetic_energy": "O 54%, F 35%"}, {"frequency_cm-1": 320, "symmetry": "B3g", "relative_intensity": null, "raman_active": true, "kinetic_energy": "O 53%, F 37%"}, {"frequency_cm-1": 327, "symmetry": "B2u (∥ b)", "relative_intensity": 1, "raman_active": false, "kinetic_energy": "O 72%, F 18%"}, {"frequency_cm-1": 341, "symmetry": "Ag", "relative_intensity": null, "raman_active": true, "kinetic_energy": "O 63%, F 28%"}, {"frequency_cm-1": 343, "symmetry": "B1u (∥ c)", "relative_intensity": 0, "raman_active": false, "kinetic_energy": "O 86%"}, {"frequency_cm-1": 345, "symmetry": "B2g", "relative_intensity": null, "raman_active": true, "kinetic_energy": "F 65%, O 28%"}, {"frequency_cm-1": 353, "symmetry": "B1g", "relative_intensity": null, "raman_active": true, "kinetic_energy": "F 59%, O 34%"}, {"frequency_cm-1": 356, "symmetry": "Ag", "relative_intensity": null, "raman_active": true, "kinetic_energy": "O 55%, F 40%"}, {"frequency_cm-1": 356, "symmetry": "Au", "relative_intensity": null, "raman_active": false, "kinetic_energy": "F 49%, O 40%"}, {"frequency_cm-1": 363, "symmetry": "B3g", "relative_intensity": null, "raman_active": true, "kinetic_energy": "O 62%, F 34%"}, {"frequency_cm-1": 385, "symmetry": "B3u (∥ a)", "relative_intensity": 0, "raman_active": false, "kinetic_energy": "O 48%, F 45%"}, {"frequency_cm-1": 390, "symmetry": "B1u (∥ c)", "relative_intensity": 0, "raman_active": false, "kinetic_energy": "O 93%"}, {"frequency_cm-1": 394, "symmetry": "B2u (∥ b)", "relative_intensity": 0, "raman_active": false, "kinetic_energy": "O 66%, F 25%"}, {"frequency_cm-1": 398, "symmetry": "B3g", "relative_intensity": null, "raman_active": true, "kinetic_energy": "O 91%"}, {"frequency_cm-1": 402, "symmetry": "Ag", "relative_intensity": null, "raman_active": true, "kinetic_energy": "O 95%"}, {"frequency_cm-1": 412, "symmetry": "B1u (∥ c)", "relative_intensity": 0, "raman_active": false, "kinetic_energy": "F 53%, O 40%"}, {"frequency_cm-1": 412, "symmetry": "B2u (∥ b)", "relative_intensity": 3, "raman_active": false, "kinetic_energy": "O 77%, F 18%"}, {"frequency_cm-1": 436, "symmetry": "Au", "relative_intensity": null, "raman_active": false, "kinetic_energy": "O 79%, B 19%"}, {"frequency_cm-1": 440, "symmetry": "B2g", "relative_intensity": null, "raman_active": true, "kinetic_energy": "O 77%, B 21%"}, {"frequency_cm-1": 443, "symmetry": "B3u (∥ a)", "relative_intensity": 0, "raman_active": false, "kinetic_energy": "O 79%, B 18%"}, {"frequency_cm-1": 448, "symmetry": "B1g", "relative_intensity": null, "raman_active": true, "kinetic_energy": "O 76%, B 18%"}, {"frequency_cm-1": 484, "symmetry": "B3u (∥ a)", "relative_intensity": 0, "raman_active": false, "kinetic_energy": "O 77%, B 23%"}, {"frequency_cm-1": 490, "symmetry": "B1g", "relative_intensity": null, "raman_active": true, "kinetic_energy": "O 75%, B 24%"}, {"frequency_cm-1": 495, "symmetry": "Au", "relative_intensity": null, "raman_active": false, "kinetic_energy": "O 75%, B 23%"}, {"frequency_cm-1": 498, "symmetry": "B2g", "relative_intensity": null, "raman_active": true, "kinetic_energy": "O 75%, B 21%"}, {"frequency_cm-1": 523, "symmetry": "B2g", "relative_intensity": null, "raman_active": true, "kinetic_energy": "O 80%, B 19%"}, {"frequency_cm-1": 528, "symmetry": "B3u (∥ a)", "relative_intensity": 0, "raman_active": false, "kinetic_energy": "O 86%"}, {"frequency_cm-1": 530, "symmetry": "Au", "relative_intensity": null, "raman_active": false, "kinetic_energy": "O 80%, B 18%"}, {"frequency_cm-1": 533, "symmetry": "B1g", "relative_intensity": null, "raman_active": true, "kinetic_energy": "O 87%"}, {"frequency_cm-1": 560, "symmetry": "B2g", "relative_intensity": null, "raman_active": true, "kinetic_energy": "O 84%, B 16%"}, {"frequency_cm-1": 562, "symmetry": "Au", "relative_intensity": null, "raman_active": false, "kinetic_energy": "O 85%"}, {"frequency_cm-1": 565, "symmetry": "B1g", "relative_intensity": null, "raman_active": true, "kinetic_energy": "O 82%, B 18%"}, {"frequency_cm-1": 565, "symmetry": "B3u (∥ a)", "relative_intensity": 0, "raman_active": false, "kinetic_energy": "O 82%, B 17%"}, {"frequency_cm-1": 641, "symmetry": "Ag", "relative_intensity": null, "raman_active": true, "kinetic_energy": "O 54%, B 46%"}, {"frequency_cm-1": 641, "symmetry": "B2u (∥ b)", "relative_intensity": 6, "raman_active": false, "kinetic_energy": "O 59%, B 41%"}, {"frequency_cm-1": 645, "symmetry": "B3g", "relative_intensity": null, "raman_active": true, "kinetic_energy": "O 64%, B 36%"}, {"frequency_cm-1": 645, "symmetry": "Ag", "relative_intensity": null, "raman_active": true, "kinetic_energy": "B 58%, O 42%"}, {"frequency_cm-1": 645, "symmetry": "B1u (∥ c)", "relative_intensity": 0, "raman_active": false, "kinetic_energy": "O 64%, B 36%"}, {"frequency_cm-1": 646, "symmetry": "B2u (∥ b)", "relative_intensity": 0, "raman_active": false, "kinetic_energy": "B 58%, O 41%"}, {"frequency_cm-1": 662, "symmetry": "B1u (∥ c)", "relative_intensity": 0, "raman_active": false, "kinetic_energy": "O 57%, B 42%"}, {"frequency_cm-1": 664, "symmetry": "B3g", "relative_intensity": null, "raman_active": true, "kinetic_energy": "O 55%, B 45%"}, {"frequency_cm-1": 666, "symmetry": "Au", "relative_intensity": null, "raman_active": false, "kinetic_energy": "B 81%, O 19%"}, {"frequency_cm-1": 667, "symmetry": "B2g", "relative_intensity": null, "raman_active": true, "kinetic_energy": "B 80%, O 19%"}, {"frequency_cm-1": 669, "symmetry": "B2u (∥ b)", "relative_intensity": 2, "raman_active": false, "kinetic_energy": "B 56%, O 44%"}, {"frequency_cm-1": 670, "symmetry": "B1g", "relative_intensity": null, "raman_active": true, "kinetic_energy": "B 76%, O 24%"}, {"frequency_cm-1": 670, "symmetry": "Ag", "relative_intensity": null, "raman_active": true, "kinetic_energy": "B 54%, O 46%"}, {"frequency_cm-1": 670, "symmetry": "B3u (∥ a)", "relative_intensity": 4, "raman_active": false, "kinetic_energy": "B 76%, O 24%"}, {"frequency_cm-1": 677, "symmetry": "B3u (∥ a)", "relative_intensity": 7, "raman_active": false, "kinetic_energy": "B 74%, O 25%"}, {"frequency_cm-1": 679, "symmetry": "B1g", "relative_intensity": null, "raman_active": true, "kinetic_energy": "B 75%, O 24%"}, {"frequency_cm-1": 681, "symmetry": "B1u (∥ c)", "relative_intensity": 0, "raman_active": false, "kinetic_energy": "B 61%, O 38%"}, {"frequency_cm-1": 683, "symmetry": "B3g", "relative_intensity": null, "raman_active": true, "kinetic_energy": "B 62%, O 37%"}, {"frequency_cm-1": 714, "symmetry": "Ag", "relative_intensity": null, "raman_active": true, "kinetic_energy": "O 65%, B 35%"}, {"frequency_cm-1": 716, "symmetry": "B2u (∥ b)", "relative_intensity": 2, "raman_active": false, "kinetic_energy": "O 64%, B 35%"}, {"frequency_cm-1": 722, "symmetry": "Au", "relative_intensity": null, "raman_active": false, "kinetic_energy": "B 70%, O 30%"}, {"frequency_cm-1": 724, "symmetry": "B2g", "relative_intensity": null, "raman_active": true, "kinetic_energy": "B 70%, O 30%"}, {"frequency_cm-1": 727, "symmetry": "B3g", "relative_intensity": null, "raman_active": true, "kinetic_energy": "O 54%, B 46%"}, {"frequency_cm-1": 727, "symmetry": "B1u (∥ c)", "relative_intensity": 0, "raman_active": false, "kinetic_energy": "O 53%, B 47%"}, {"frequency_cm-1": 746, "symmetry": "B3g", "relative_intensity": null, "raman_active": true, "kinetic_energy": "O 79%, B 21%"}, {"frequency_cm-1": 748, "symmetry": "B1u (∥ c)", "relative_intensity": 0, "raman_active": false, "kinetic_energy": "O 77%, B 22%"}, {"frequency_cm-1": 751, "symmetry": "Ag", "relative_intensity": null, "raman_active": true, "kinetic_energy": "O 79%, B 21%"}, {"frequency_cm-1": 752, "symmetry": "B2u (∥ b)", "relative_intensity": 3, "raman_active": false, "kinetic_energy": "O 79%, B 21%"}, {"frequency_cm-1": 900, "symmetry": "B3u (∥ a)", "relative_intensity": 0, "raman_active": false, "kinetic_energy": "O 82%, B 18%"}, {"frequency_cm-1": 901, "symmetry": "Au", "relative_intensity": null, "raman_active": false, "kinetic_energy": "O 80%, B 19%"}, {"frequency_cm-1": 903, "symmetry": "B2g", "relative_intensity": null, "raman_active": true, "kinetic_energy": "O 81%, B 19%"}, {"frequency_cm-1": 904, "symmetry": "B1g", "relative_intensity": null, "raman_active": true, "kinetic_energy": "O 81%, B 19%"}, {"frequency_cm-1": 924, "symmetry": "B1g", "relative_intensity": null, "raman_active": true, "kinetic_energy": "O 78%, B 22%"}, {"frequency_cm-1": 926, "symmetry": "Au", "relative_intensity": null, "raman_active": false, "kinetic_energy": "O 78%, B 22%"}, {"frequency_cm-1": 929, "symmetry": "B3u (∥ a)", "relative_intensity": 0, "raman_active": false, "kinetic_energy": "O 78%, B 22%"}, {"frequency_cm-1": 930, "symmetry": "B2g", "relative_intensity": null, "raman_active": true, "kinetic_energy": "O 77%, B 23%"}, {"frequency_cm-1": 1082, "symmetry": "Ag", "relative_intensity": null, "raman_active": true, "kinetic_energy": "O 93%", "motion": "stretches B–O"}, {"frequency_cm-1": 1082, "symmetry": "B2u (∥ b)", "relative_intensity": 10, "raman_active": false, "kinetic_energy": "O 93%", "motion": "stretches B–O"}, {"frequency_cm-1": 1082, "symmetry": "B1u (∥ c)", "relative_intensity": 0, "raman_active": false, "kinetic_energy": "O 93%", "motion": "stretches B–O"}, {"frequency_cm-1": 1083, "symmetry": "B3g", "relative_intensity": null, "raman_active": true, "kinetic_energy": "O 93%", "motion": "stretches B–O"}, {"frequency_cm-1": 1193, "symmetry": "B1u (∥ c)", "relative_intensity": 0, "raman_active": false, "kinetic_energy": "B 53%, O 47%", "motion": "stretches B–O"}, {"frequency_cm-1": 1193, "symmetry": "Ag", "relative_intensity": null, "raman_active": true, "kinetic_energy": "B 54%, O 46%", "motion": "stretches B–O"}, {"frequency_cm-1": 1194, "symmetry": "B3g", "relative_intensity": null, "raman_active": true, "kinetic_energy": "B 52%, O 48%", "motion": "stretches B–O"}, {"frequency_cm-1": 1194, "symmetry": "B2u (∥ b)", "relative_intensity": 63, "raman_active": false, "kinetic_energy": "B 52%, O 48%", "motion": "stretches B–O"}, {"frequency_cm-1": 1220, "symmetry": "B1u (∥ c)", "relative_intensity": 4, "raman_active": false, "kinetic_energy": "B 83%, O 17%", "motion": "stretches B–O"}, {"frequency_cm-1": 1220, "symmetry": "Ag", "relative_intensity": null, "raman_active": true, "kinetic_energy": "B 82%, O 18%", "motion": "stretches B–O"}, {"frequency_cm-1": 1225, "symmetry": "B2u (∥ b)", "relative_intensity": 9, "raman_active": false, "kinetic_energy": "B 84%, O 16%", "motion": "stretches B–O"}, {"frequency_cm-1": 1225, "symmetry": "B3g", "relative_intensity": null, "raman_active": true, "kinetic_energy": "B 83%, O 17%", "motion": "stretches B–O"}, {"frequency_cm-1": 1247, "symmetry": "B2g", "relative_intensity": null, "raman_active": true, "kinetic_energy": "B 59%, O 41%", "motion": "stretches B–O"}, {"frequency_cm-1": 1248, "symmetry": "Au", "relative_intensity": null, "raman_active": false, "kinetic_energy": "B 59%, O 41%", "motion": "stretches B–O"}, {"frequency_cm-1": 1271, "symmetry": "B3u (∥ a)", "relative_intensity": 5, "raman_active": false, "kinetic_energy": "B 61%, O 39%", "motion": "stretches B–O"}, {"frequency_cm-1": 1287, "symmetry": "B1g", "relative_intensity": null, "raman_active": true, "kinetic_energy": "B 61%, O 38%", "motion": "stretches B–O"}, {"frequency_cm-1": 1320, "symmetry": "Au", "relative_intensity": null, "raman_active": false, "kinetic_energy": "B 54%, O 46%", "motion": "stretches B–O"}, {"frequency_cm-1": 1324, "symmetry": "B2g", "relative_intensity": null, "raman_active": true, "kinetic_energy": "B 54%, O 46%", "motion": "stretches B–O"}, {"frequency_cm-1": 1333, "symmetry": "B1g", "relative_intensity": null, "raman_active": true, "kinetic_energy": "B 55%, O 45%", "motion": "stretches B–O"}, {"frequency_cm-1": 1343, "symmetry": "B3u (∥ a)", "relative_intensity": 8, "raman_active": false, "kinetic_energy": "B 55%, O 45%", "motion": "stretches B–O"}, {"frequency_cm-1": 1388, "symmetry": "Ag", "relative_intensity": null, "raman_active": true, "kinetic_energy": "B 71%, O 29%", "motion": "stretches B–O"}, {"frequency_cm-1": 1409, "symmetry": "B2u (∥ b)", "relative_intensity": 0, "raman_active": false, "kinetic_energy": "B 71%, O 29%", "motion": "stretches B–O"}, {"frequency_cm-1": 1409, "symmetry": "B3u (∥ a)", "relative_intensity": 5, "raman_active": false, "kinetic_energy": "B 75%, O 25%", "motion": "stretches B–O"}, {"frequency_cm-1": 1410, "symmetry": "Au", "relative_intensity": null, "raman_active": false, "kinetic_energy": "B 76%, O 24%", "motion": "stretches B–O"}, {"frequency_cm-1": 1414, "symmetry": "B1u (∥ c)", "relative_intensity": 100, "raman_active": false, "kinetic_energy": "B 71%, O 28%", "motion": "stretches B–O"}, {"frequency_cm-1": 1422, "symmetry": "B1g", "relative_intensity": null, "raman_active": true, "kinetic_energy": "B 73%, O 27%", "motion": "stretches B–O"}, {"frequency_cm-1": 1435, "symmetry": "B2g", "relative_intensity": null, "raman_active": true, "kinetic_energy": "B 74%, O 26%", "motion": "stretches B–O"}, {"frequency_cm-1": 1445, "symmetry": "B3g", "relative_intensity": null, "raman_active": true, "kinetic_energy": "B 71%, O 29%", "motion": "stretches B–O"}, {"frequency_cm-1": 1448, "symmetry": "B2g", "relative_intensity": null, "raman_active": true, "kinetic_energy": "B 73%, O 27%", "motion": "stretches B–O"}, {"frequency_cm-1": 1451, "symmetry": "B3u (∥ a)", "relative_intensity": 0, "raman_active": false, "kinetic_energy": "B 73%, O 27%", "motion": "stretches B–O"}, {"frequency_cm-1": 1454, "symmetry": "B1g", "relative_intensity": null, "raman_active": true, "kinetic_energy": "B 73%, O 27%", "motion": "stretches B–O"}, {"frequency_cm-1": 1456, "symmetry": "B1u (∥ c)", "relative_intensity": 18, "raman_active": false, "kinetic_energy": "B 71%, O 29%", "motion": "stretches B–O"}, {"frequency_cm-1": 1457, "symmetry": "Au", "relative_intensity": null, "raman_active": false, "kinetic_energy": "B 73%, O 27%", "motion": "stretches B–O"}, {"frequency_cm-1": 1476, "symmetry": "Ag", "relative_intensity": null, "raman_active": true, "kinetic_energy": "B 70%, O 30%", "motion": "stretches B–O"}, {"frequency_cm-1": 1476, "symmetry": "B2u (∥ b)", "relative_intensity": 6, "raman_active": false, "kinetic_energy": "B 70%, O 30%", "motion": "stretches B–O"}, {"frequency_cm-1": 1583, "symmetry": "B3g", "relative_intensity": null, "raman_active": true, "kinetic_energy": "B 69%, O 31%", "motion": "stretches B–O"}]}, "ground_state": {"method": "r²SCAN", "program": "dft", "energy_above_hull_meV_per_atom": 17, "magnetic_order": "none"}, "notes_on_the_results": {"notes": ["The Born charges, as means over directions and each element's atoms, are 4.15 for La, 2.29 for B, −1.83 for O and −1.42 for F. A line's dipole needn't follow from the mean Born charges, since their principal values run from 0.81 to 3.20 for B, from −3.04 to −0.65 for O and from −1.98 to −0.92 for F."]}, "run_times": {"this_property": ["r²SCAN DFPT Γ-point phonons, permittivity and Born charges with their ground state (64 atoms, 18 k-points, further k-points of its own for the field's response): 4.5 min on 16 vCPUs (AMD EPYC)."]}}